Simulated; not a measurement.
{"material": "amorphous In₇₂Sn₂₈ oxide", "nominal_atomic_percent": {"In": 27.27, "O": 62.12, "Sn": 10.61}, "how_its_cells_were_made": "The learned potential PET-MAD-S 1.6 cooled 6 melts of about 102 atoms (starting temperature 3400 to 4100 K) at 75 to 250 K/ps, with its pressure corrected to DFT's, to 45% of their starting temperature, and then to 300 K in a few ps. VASP, in r²SCAN+rVV10 without spin, then relaxed each glass's atoms and volume at 0 K. Springs kept the hot anions from pairing. So fast a quench leaves more disorder than a real glass has, and the composition may really crystallise or unmix.", "cell": "Number 5 of 6. One cell's values scatter about the glass's.", "atoms_in_the_cell": {"In": 28, "O": 62, "Sn": 10}, "structure": {"method": "A learned potential's quench, last relaxed in r²SCAN+rVV10 by our DFT code.", "cubic_cell_side_angstrom": 11.062, "positions_angstrom": {"In": [[9.65, 9.44, 6.12], [6.81, 9.48, 10.71], [4.09, 10.72, 8.47], [4.37, 7.03, 10.29], [6.92, 3.78, 6.7], [6.51, 2.18, 2.85], [9.6, 1.95, 7.09], [1.41, 7.27, 5.42], [7.42, 7.06, 4.99], [4.07, 7.33, 7.09], [7.47, 7.79, 8.09], [9.09, 4.69, 1.96], [1.83, 2.17, 6.18], [4.36, 3.69, 8.63], [8.03, 4.38, 9.81], [0.35, 10.51, 1.79], [7.03, 11.04, 6.08], [3.71, 10.27, 5.23], [0.39, 4.41, 4.35], [6.93, 6.87, 1.66], [7.68, 10.15, 2.99], [4.12, 10.4, 1.33], [2.2, 1.77, 2.96], [1.7, 7.42, 0.82], [9.29, 10.41, 9.27], [9.54, 1.7, 3.86], [9.52, 5.53, 7.0], [9.02, 1.62, 0.26]], "O": [[9.6, 9.41, 2.31], [2.53, 10.14, 7.03], [2.33, 0.22, 1.58], [1.16, 8.63, 2.37], [4.95, 3.68, 6.06], [8.2, 3.33, 3.27], [8.01, 5.12, 5.58], [8.83, 6.28, 8.93], [4.96, 10.58, 10.45], [0.23, 1.09, 3.03], [1.46, 2.83, 10.21], [2.1, 10.83, 9.57], [10.67, 2.79, 5.34], [3.71, 8.17, 1.09], [8.23, 5.82, 0.41], [10.75, 6.59, 1.1], [8.42, 0.92, 2.17], [6.05, 7.17, 6.68], [0.58, 1.36, 7.52], [6.61, 8.94, 1.61], [9.84, 3.63, 0.11], [7.55, 0.29, 10.39], [11.0, 8.62, 4.82], [5.28, 5.89, 0.75], [5.9, 6.89, 3.52], [8.68, 6.64, 3.09], [5.37, 1.11, 1.46], [0.72, 8.21, 10.19], [0.6, 6.32, 3.76], [9.29, 0.38, 5.54], [3.61, 5.77, 8.75], [4.44, 9.7, 3.28], [2.36, 3.35, 1.68], [3.41, 5.84, 3.07], [7.27, 2.85, 0.04], [7.96, 9.84, 7.7], [8.84, 8.65, 10.29], [3.6, 8.51, 8.88], [2.43, 5.53, 0.36], [10.69, 0.21, 11.05], [0.41, 5.3, 6.43], [6.55, 0.54, 4.11], [2.47, 3.52, 7.7], [10.75, 9.65, 7.97], [0.37, 5.45, 9.63], [3.04, 5.8, 5.99], [8.98, 3.79, 7.95], [2.25, 3.49, 4.52], [10.99, 4.01, 2.36], [9.71, 1.4, 9.16], [6.31, 4.46, 8.59], [2.86, 1.0, 4.8], [3.33, 8.16, 5.05], [4.51, 3.31, 10.78], [1.6, 7.37, 7.51], [5.19, 10.31, 6.7], [8.95, 7.48, 6.54], [7.78, 9.17, 4.83], [4.93, 1.61, 8.75], [6.22, 7.77, 9.76], [7.49, 1.84, 6.83], [4.93, 3.65, 3.01]], "Sn": [[1.69, 5.34, 8.05], [3.96, 4.58, 4.64], [1.55, 9.14, 8.52], [10.44, 7.75, 3.02], [4.13, 7.74, 3.17], [3.99, 4.44, 1.33], [0.71, 1.2, 9.53], [10.05, 7.02, 10.32], [0.81, 4.15, 0.45], [5.74, 1.61, 10.61]]}}, "density": {"method": "The volume that VASP's r²SCAN+rVV10 gave after the learned potential's quench.", "known_error": "It was 4% from the measured density (root mean square) in 45 oxide glasses and dense films.", "g_per_cm3": 6.62}, "thermal_conductivity": {"method": "Calculated by the harmonic theory of Allen and Feldman, in r²SCAN+rVV10 without spin, by our plane-wave PAW DFT code. That relaxed the cell's atoms again at its volume, to 0.003 eV/Å, and found its force constants by perturbation theory, at 500 eV and Γ. They were interpolated to 4×4×4 wavevectors, with the long-ranged forces of the Born charges. A mode's diffusivity sums its couplings to the others by the heat flux, and we gave that sum's delta function a Gaussian's standard deviation of 0.98 meV, which is four spacings of the lower half of the modes. The modes have Bose–Einstein statistics, and the structure is frozen at every temperature. Anharmonicity, the long free paths of sound waves, any electrons' heat and a film's interfaces are left out.", "known_error": "It usually reads low, and it failed its check on films. For about 55 bulk oxide glasses at room temperature, it gave a median 0.8 of the measured value, and 0.65 to 1.1 for eight in ten. About a quarter of those were measured as diffusivities, which we multiplied by our own heat capacities. For 19 oxide and nitride films the median was 0.8 too, but that range was 0.5 to 1.6, and it predicted the changes between one laboratory's films no better than assuming none. In–Zn and In–Ga–Zn oxides read 0.45 to 0.75, and no oxide of Hf or Zr could be checked. Other temperatures are nearly unchecked, and the cold values can be much lower still, as Si₃N₄'s was at 100 K.", "at_300_k_w_per_m_k": 0.756, "along_x_y_and_z_at_300_k_w_per_m_k": [0.733, 0.75, 0.786], "by_temperature_w_per_m_k": {"100 K": 0.435, "150 K": 0.564, "200 K": 0.653, "250 K": 0.714, "300 K": 0.756, "400 K": 0.807, "500 K": 0.835, "600 K": 0.852}}, "dielectric_response": {"method": "Perturbation theory in r²SCAN+rVV10 by our DFT code, on a shifted 2×2×2 mesh, with the ions' part from the harmonic modes at Γ. One soft mode can dominate that part in a cell.", "known_error": "These weren't themselves checked against measurements. In 356 oxide cells both constants were a median 2% above those of a method in VASP, whose static constant erred by about 25% against measured oxides. That one was 1.6 to 1.8 times too high for five of nine films with much La or Zr, and only 0.4 to 0.6 of the four highest measured constants, those of Nb₂O₅, SrTa₂O₆, LaLuO₃ and a bismuth borate.", "electronic_dielectric_constant": 4.43, "static_dielectric_constant": 14.1, "mean_born_charges_e": {"In": 3.24, "O": -2.12, "Sn": 4.03}}, "notes_on_the_results": {"remarks": ["1 of the 6 melts showed Bragg peaks at first, and ended amorphous only when cooled again, faster."]}, "run_times": ["r²SCAN+rVV10 relaxation, perturbation theory with a field and Allen–Feldman sums in our DFT code (100 atoms): 717 s on 16 vCPUs (AMD EPYC)."]}